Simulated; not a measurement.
{"formula": "Sr3ZnPtO6", "space_group": "R-3c", "property": "surface energy and band edges", "of": {"face": "(0 1 -1 2)", "terminations": ["O, with Sr at 1.14 Å beneath it as cut", "O, with SrZn at 1.17 Å beneath it as cut"]}, "method": {"name": "r²SCAN on a slab, with HSE06 for the band edges that are marked so", "program": "dft", "known_error": "In our tests on ten faces, ionisation energies were on average 0.4 eV off in HSE06 and 0.8 in r²SCAN, and up to 1.1 and 1.7 too low (MgO), and seven faces' affinities 0.3 and 0.4 eV off on average, and up to 0.9 and 1.2; the surface energy is untested."}, "notes": ["The band edges are the crystal's own, and leave out the face's states in the gap, which either side may hold.", "The cut isn't flat, but goes round some atoms.", "The cut breaks 18.7 Sr–O (2.47 to 2.71 Å), 6.2 Zn–O (2.19 Å) and 3.1 Pt–O (2.03 Å) bonds per nm², for the two new faces together.", "The slab's two sides differ, so its energy and stress are their means, and any pair of numbers is in the order of the terminations.", "The slab is bare and stoichiometric. A learned potential (PET-OMat) chose its cut and starting positions, from which r²SCAN relaxed it, with its middle held. A reconstruction may have been missed.", "The values leave out spin–orbit coupling.", "The remaining notes are on the crystal's structure and ground state.", "In our tests on compounds of Rh, Ir, Pd, Pt or Au with oxygen or a halogen, the gap in r²SCAN was typically 30 to 50% narrower than HSE06's, which may itself be too wide."], "values": {"mean_surface_energy_J_per_m2": 1.19, "ionisation_energy_eV": [5.04, 4.9], "electron_affinity_eV": [1.95, 1.81], "ionisation_energy_hse06_eV": [5.91, 5.69], "electron_affinity_hse06_eV": [1.52, 1.29], "filled_surface_states_above_valence_top_eV": 0.14, "empty_surface_states_below_conduction_bottom_eV": 1.99, "mean_tensile_surface_stress_averaged_over_directions_N_per_m": 0.6, "outer_atoms_move_out_from_slab_middle_A": [{"O": -0.13}, {"O": -0.53}]}, "structure": {"cell": {"a": 9.602, "c": 11.245}, "sites": [["Sr", "18e", 0.3644, 0, 0.25], ["Zn", "6a", 0, 0, 0.25], ["Pt", "6b", 0, 0, 0], ["O", "36f", 0.0202, 0.1727, 0.3861]], "relaxed_in": "r²SCAN", "starting_structure": "a measured one from the Crystallography Open Database", "slab": {"atoms": 110, "thickness_A": 23.3, "surface_cell": {"a": 6.69, "b": 9.6, "gamma": 90.0}}}, "ground_state": {"method": "r²SCAN", "program": "dft", "energy_above_hull_meV_per_atom": 0, "magnetic_order": "none"}, "run_times": {"this_property": ["The learned potential PET-OMat, first guess at the structure, which DFT may not use (22 atoms): 10 s on 4 vCPUs (AMD EPYC).", "The learned potential PET-OMat, screening and relaxations of candidate slabs, 3 runs (at most 128 atoms): from 81 s (1 face) to 6.7 min (12 faces) on 16 vCPUs (AMD EPYC), summing to 11 min.", "r²SCAN relaxation in a fixed cell, 6 runs (cell with vacuum): from 42 s (66 atoms, 6 k-points, 6 steps) to 3.3 min (110 atoms, 12 k-points, 7 steps) on 16 vCPUs (AMD EPYC), summing to 8.6 min.", "r²SCAN single point, 12 runs (cell with vacuum): from 18 s (66 atoms, 4 k-points) to 2.0 min (110 atoms, 15 k-points) on 16 vCPUs (AMD EPYC), summing to 11 min.", "r²SCAN single point, 5 runs (22 atoms): from 14 s (36 k-points) to 45 s (120 k-points) on 4 vCPUs (AMD EPYC), summing to 2.2 min.", "r²SCAN single point with band energies, 3 runs (cell with vacuum): from 1.9 min (110 atoms, 9 k-points, bands at 17 k-points) to 6.2 min (110 atoms, 15 k-points, bands at 14 k-points) on 16 vCPUs, summing to 11 min.", "r²SCAN single point with band energies (22 atoms, 3×3×3 k-mesh, bands at 1 k-point): 9 s on 4 vCPUs (AMD EPYC).", "HSE06 single point with band energies (22 atoms, 3×3×3 k-mesh, bands at 2 k-points): 26 s on 16 vCPUs (AMD EPYC).", "HSE06 single point, 3 runs (cell with vacuum): from 79 s (66 atoms, 4 k-points) to 3.3 min (66 atoms, 6 k-points) on 16 vCPUs (AMD EPYC), summing to 6.3 min.", "Together these used 13 vCPU-hours.", "These runs were for 4 cuts of its faces together."]}}